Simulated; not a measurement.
{"formula": "Ag2CdSnS4", "space_group": "I-42m", "property": "point defect", "of": {"defect": "N on S's site"}, "method": {"name": "HSE06 supercell at one k-point, with the atoms held where r²SCAN+rVV10 left them after a search in PBEsol, and corrected for its size", "program": "VASP 6.6.1, with our DFT code for the band gap and the permittivities, and pydefect 0.10.1 for the correction", "known_error": "Only two deep acceptors' levels were checked, which were 0.06 and 0.13 eV deeper than measured."}, "notes": ["Charges from +1 to −1 were calculated, in a supercell of 48 atoms whose images lie 10.8 Å apart. There, at one mean-value k-point, away from Γ, VASP relaxed seven defect structures with PBEsol, and then, with r²SCAN+rVV10, the best at each charge that the defect held. A relaxation stops, often at its first step in the second functional, once it is predicted to gain under 4 meV more in the first or 8 meV in the second, and that gain is counted. One that runs out of steps may have up to 50 meV left. The size correction (after Kumagai and Oba) uses a static permittivity of 9.0 to 10.2 by axis.", "Only the nearest neighbours are listed, so longer bonds may be left out.", "The remaining notes are on the crystal's structure and ground state.", "r²SCAN+rVV10 puts Cu's and Ag's filled d levels too high, so such a compound's gap is typically 0.6 to 1.1 eV too narrow, and can close."], "caution": "The crystal's structure or ground state is in some doubt; see the notes after the results.", "structure": {"cell": {"a": 5.705, "c": 11.887}, "sites": [["Ag", "4d", 0, 0.5, 0.25], ["Cd", "2a", 0, 0, 0], ["Sn", "2b", 0, 0, 0.5], ["S", "8i", 0.24, 0.24, 0.3784]], "relaxed_in": "r²SCAN+rVV10", "starting_structure": "a calculated one from the Alexandria database"}, "values": {"host_band_gap_eV": 1.31, "stable_charges": [0, -1], "transition_levels": [{"charges": "0/-1", "above_valence_band_eV": 0.65, "below_conduction_band_eV": 0.66}]}, "ground_state": {"method": "r²SCAN+rVV10", "program": "our DFT code", "energy_above_hull_meV_per_atom": 13, "magnetic_order": "none"}, "notes_on_the_results": {"notes": ["VASP then ran HSE06 on three of the defect's structures and on the perfect cell, with the atoms held. Those are the states that were stable in r²SCAN or might become so, and the hybrid hasn't tested any other charge. The valence-band top is the perfect cell's highest level, moved by r²SCAN's step from its k-point to the true top, and the gap of 1.3 eV is HSE06's by our DFT code. These values leave out spin–orbit coupling, which narrows the ground state's gap by 0.03 eV.", "As the Fermi level rises through the gap, the defect's charge goes from 0 to −1. (0/−1) lies 0.65 eV above the valence-band top and 0.66 eV below the conduction-band bottom. No positive state was found to be stable in the gap.", "Counting from the valence-band top, the study from r²SCAN+rVV10's energies, in the same gap, has (0/−1) at 0.81 eV.", "At a charge of −1, it has 1 Sn at 1.99 Å, 1 Cd at 2.18 Å and 2 Ag at 2.21 Å, where S had 1 Sn at 2.42 Å, 2 Ag at 2.53 Å and 1 Cd at 2.55 Å. At a charge of 0, with one unpaired electron and 49% of the atoms' spin on one N, it has 1 Sn at 2.06 Å, 2 Ag at 2.18 Å and 1 Cd at 2.22 Å, where S had 1 Sn at 2.42 Å, 2 Ag at 2.53 Å and 1 Cd at 2.55 Å, and lies 0.3 Å off the site.", "The remaining notes are on the crystal's structure and ground state.", "Another structure of this formula, one from OQMD in space group Pc, lies 7 meV per atom below the crystal."]}, "run_times": {"this_property": ["Our DFT code, r²SCAN single point, 2 runs (8 atoms): 8 s (75 k-points) and 12 s (200 k-points) on 4 vCPUs (AMD EPYC).", "Our DFT code, r²SCAN single point with band energies, 3 runs (8 atoms): from 11 s (5×5×5 k-mesh, bands at 4 k-points) to 25 s (147 k-points, bands at 70 k-points) on 4 vCPUs (AMD EPYC), summing to 48 s.", "Our DFT code, HSE06 single point with band energies (8 atoms, 75 k-points, bands at 1 k-point): 40 s on 16 vCPUs (AMD EPYC).", "Our DFT code, r²SCAN DFPT Γ-point phonons, permittivity and Born charges with their ground state (8 atoms, 200 k-points, 600-point k-mesh for the density and further k-points of its own for the field's response): 59 s on 16 vCPUs (AMD EPYC).", "pydefect, finite-size charge corrections, 12 runs: 2 to 4 s each on 4 vCPUs (AMD EPYC), summing to 35 s.", "Its runs, timed or not, include those on the perfect crystal, and the semilocal search for the defect's structures."]}}